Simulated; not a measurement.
{"formula": "K3NaVBr6", "space_group": "R-3m", "property": "magnetic ground state among collinear orders", "method": {"name": "r²SCAN+U+rVV10 (U = 1 eV on V)", "program": "dft", "known_error": "On oxides and halides with a U in our tests, it told rightly whether a magnet has a net moment or is an antiferromagnet in 158 of 184, missed measured ordered moments by 0.3 μB on average, and gave an order to 10 of 11 that really have none. Its competing phases and elements may have used any of our builds. Put on one zero, their energies agreed within 0.13 meV per atom in nine of ten, but about one magnetic run in fifty ended in another state."}, "notes": ["The moments are spins alone, and a site's is that within a sphere whose radius is about 0.4 of its atom's shortest bond.", "In our tests on five chlorides and bromides, the gap in r²SCAN with a U was up to 1.5 eV too narrow."], "caution": "Some of these results are doubtful; see the notes after them.", "structure": {"cell": {"a": 13.228, "c": 7.118}, "sites": [["K", "9d", 0.5, 0, 0.5], ["Na", "3b", 0, 0, 0.5], ["V", "3a", 0, 0, 0], ["Br", "18h", 0.0942, 0.9058, 0.2215]], "relaxed_in": "r²SCAN+U+rVV10 (U = 1 eV on V)", "starting_structure": "a calculated one, made by putting other elements into a structure from the Materials Project or the Crystallography Open Database and relaxing it with the learned potential PET-OMat"}, "values": {"magnetic_order": "antiferromagnetic", "kind_of_order_is_decided_in_this_method": true, "net_moment_μB_per_formula_unit": 0.0, "site_moments_μB": {"V": [2.59, -2.59]}, "list_of_orders": [{"order": "the ground state's order (spins opposed in all of the V–V pairs at 7.12 Å and 1/3 at 8.00 Å)", "energy_meV_per_magnetic_atom": -0.7}, {"order": "spins opposed in none of the V–V pairs at 7.12 Å and 2/3 at 8.00 Å", "energy_meV_per_magnetic_atom": -0.6}, {"order": "spins opposed in all of the V–V pairs at 7.12 Å and all at 8.00 Å", "energy_meV_per_magnetic_atom": -0.3}, {"order": "parallel spins", "energy_meV_per_magnetic_atom": 0}]}, "ground_state": {"method": "r²SCAN+U+rVV10", "program": "dft", "energy_above_hull_meV_per_atom": 53}, "notes_on_the_results": {"notes": ["By their coarse meshes of k-points, the list's energies can be several meV off.", "Spins are opposed in all of the V–V pairs at 7.12 Å and in 1/3 at 8.00 Å. The spins form alternating (101) layers, 6.0 Å apart. With its spins parallel, the net moment is 3.00 μB per formula unit, which counts the spin outside the spheres too. The spins lie 7.1 Å or more apart and hardly couple, so they would be paramagnetic at all but the lowest temperatures.", "This is the lowest state found from five collinear starts. The list's distances and energies, per V, are from rougher runs with fewer k-points, on the structure relaxed from parallel spins. With the full k-points, and relaxed only where that promised a gain, this state lies 0.7 meV per V below parallel spins. Relaxing this order promised next to no gain, so its structure is the one to which the parallel start relaxed. The list leaves out the state without moments, which lies at +3107."]}}